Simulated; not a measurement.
{"material": "amorphous Ta₃₉Ti₃₃Zr₂₈ oxide", "nominal_atomic_percent": {"O": 68.7, "Ta": 12.21, "Ti": 10.33, "Zr": 8.76}, "how_its_cells_were_made": "The learned potential PET-MAD-S 1.6 cooled 6 melts of about 98 atoms (starting temperature 4100 to 4400 K) at 90 to 98 K/ps, with its pressure corrected to DFT's, to 45% of their starting temperature, and then to 300 K in a few ps. VASP, in r²SCAN+rVV10 without spin, then relaxed each glass's atoms and volume at 0 K. Springs kept the hot anions from pairing. So fast a quench leaves more disorder than a real glass has, and the composition may really crystallise or unmix.", "cell": "Number 5 of 6. One cell's values scatter about the glass's.", "atoms_in_the_cell": {"O": 68, "Ta": 12, "Ti": 10, "Zr": 9}, "structure": {"method": "A learned potential's quench, last relaxed in r²SCAN+rVV10 by our DFT code.", "cubic_cell_side_angstrom": 10.822, "positions_angstrom": {"O": [[3.1, 2.03, 1.06], [4.44, 2.74, 9.51], [9.67, 8.57, 4.84], [1.14, 9.24, 9.49], [8.0, 5.57, 0.56], [2.17, 1.0, 3.11], [2.99, 9.2, 7.51], [0.93, 2.61, 4.8], [7.02, 4.38, 2.63], [5.23, 6.85, 2.5], [5.43, 6.25, 7.94], [7.43, 9.64, 4.28], [8.45, 1.41, 3.41], [7.08, 1.97, 7.98], [9.63, 2.42, 9.07], [10.37, 0.18, 10.65], [0.47, 0.29, 7.95], [6.59, 0.8, 5.89], [9.5, 4.23, 3.99], [4.95, 0.04, 0.24], [9.52, 8.16, 9.33], [10.6, 2.2, 2.44], [2.18, 6.44, 4.91], [6.33, 9.01, 6.75], [6.36, 9.21, 9.19], [8.75, 5.28, 8.72], [3.21, 3.28, 3.38], [0.51, 5.65, 9.41], [10.8, 4.97, 6.77], [7.67, 0.44, 9.85], [1.28, 4.7, 3.11], [1.42, 3.15, 8.7], [8.71, 7.09, 6.75], [4.52, 4.95, 4.5], [4.78, 0.16, 8.07], [2.13, 4.35, 0.84], [4.28, 7.55, 6.05], [2.9, 6.82, 1.28], [0.69, 7.47, 3.08], [2.27, 9.77, 1.23], [10.4, 9.97, 2.13], [0.86, 2.38, 0.25], [6.77, 3.78, 9.65], [2.74, 1.04, 6.29], [2.37, 6.65, 7.58], [5.14, 9.96, 3.05], [6.16, 8.36, 0.82], [8.75, 9.86, 7.2], [10.66, 0.34, 4.59], [0.55, 8.33, 6.86], [10.33, 5.35, 1.26], [7.52, 10.51, 1.66], [5.15, 1.63, 2.69], [3.22, 4.83, 9.23], [5.39, 3.84, 7.06], [8.01, 2.54, 0.7], [2.58, 4.22, 6.39], [7.46, 4.75, 6.1], [5.47, 5.6, 10.55], [2.38, 1.06, 9.53], [5.02, 3.84, 1.33], [8.33, 7.4, 2.62], [6.82, 7.19, 4.85], [4.11, 7.98, 9.94], [1.81, 9.53, 4.74], [6.23, 2.78, 4.5], [8.84, 2.53, 5.99], [0.33, 7.58, 0.58]], "Ta": [[1.2, 6.19, 1.77], [5.1, 4.45, 8.87], [7.95, 8.55, 5.81], [2.69, 3.08, 10.21], [10.54, 9.28, 8.15], [1.48, 5.0, 7.92], [6.94, 2.8, 6.24], [1.62, 2.87, 2.15], [2.96, 0.2, 7.93], [9.88, 2.46, 4.37], [0.17, 9.2, 3.79], [4.69, 7.03, 0.65]], "Ti": [[2.6, 4.65, 4.69], [6.48, 10.07, 0.05], [0.35, 1.49, 9.48], [6.76, 4.2, 0.76], [5.07, 3.49, 3.09], [7.96, 2.28, 9.64], [1.6, 0.8, 4.82], [9.01, 5.35, 7.0], [2.37, 7.75, 6.12], [0.74, 9.41, 0.41]], "Zr": [[6.9, 10.71, 7.85], [9.67, 6.35, 10.23], [6.55, 8.3, 2.89], [6.55, 0.64, 3.81], [5.57, 5.94, 5.85], [8.7, 5.5, 2.55], [4.79, 8.26, 8.08], [3.79, 0.2, 1.88], [9.18, 0.83, 1.49]]}}, "density": {"method": "The volume that VASP's r²SCAN+rVV10 gave after the learned potential's quench.", "known_error": "It was 4% from the measured density (root mean square) in 45 oxide glasses and dense films.", "g_per_cm3": 5.97}, "thermal_conductivity": {"method": "Calculated by the harmonic theory of Allen and Feldman, in r²SCAN+rVV10 without spin, by our plane-wave PAW DFT code. That relaxed the cell's atoms again at its volume, to 0.003 eV/Å, and found its force constants by perturbation theory, at 500 eV and Γ. They were interpolated to 4×4×4 wavevectors, with the long-ranged forces of the Born charges. A mode's diffusivity sums its couplings to the others by the heat flux, and we gave that sum's delta function a Gaussian's standard deviation of 1.2 meV, which is four spacings of the lower half of the modes. The modes have Bose–Einstein statistics, and the structure is frozen at every temperature. Anharmonicity, the long free paths of sound waves, any electrons' heat and a film's interfaces are left out.", "known_error": "It usually reads low, and it failed its check on films. For about 55 bulk oxide glasses at room temperature, it gave a median 0.8 of the measured value, and 0.65 to 1.1 for eight in ten. About a quarter of those were measured as diffusivities, which we multiplied by our own heat capacities. For 19 oxide and nitride films the median was 0.8 too, but that range was 0.5 to 1.6, and it predicted the changes between one laboratory's films no better than assuming none. In–Zn and In–Ga–Zn oxides read 0.45 to 0.75, and no oxide of Hf or Zr could be checked. Other temperatures are nearly unchecked, and the cold values can be much lower still, as Si₃N₄'s was at 100 K.", "at_300_k_w_per_m_k": 0.821, "along_x_y_and_z_at_300_k_w_per_m_k": [0.801, 0.831, 0.83], "by_temperature_w_per_m_k": {"100 K": 0.385, "150 K": 0.545, "200 K": 0.665, "250 K": 0.754, "300 K": 0.821, "400 K": 0.906, "500 K": 0.956, "600 K": 0.986}}, "dielectric_response": {"method": "Perturbation theory in r²SCAN+rVV10 by our DFT code, on a shifted 2×2×2 mesh, with the ions' part from the harmonic modes at Γ. One soft mode can dominate that part in a cell.", "known_error": "These weren't themselves checked against measurements. In 356 oxide cells both constants were a median 2% above those of a method in VASP, whose static constant erred by about 25% against measured oxides. That one was 1.6 to 1.8 times too high for five of nine films with much La or Zr, and only 0.4 to 0.6 of the four highest measured constants, those of Nb₂O₅, SrTa₂O₆, LaLuO₃ and a bismuth borate.", "electronic_dielectric_constant": 4.68, "static_dielectric_constant": 23.5, "mean_born_charges_e": {"O": -2.54, "Ta": 6.3, "Ti": 4.94, "Zr": 5.33}}, "run_times": ["r²SCAN+rVV10 relaxation, perturbation theory with a field and Allen–Feldman sums in our DFT code (99 atoms): 543 s on 16 vCPUs (AMD EPYC)."]}